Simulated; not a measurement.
{"material": "amorphous Ga₅₃Zn₃₃W₁₄ oxide", "nominal_atomic_percent": {"Ga": 20.83, "O": 60.71, "W": 5.5, "Zn": 12.97}, "how_its_cells_were_made": "The learned potential PET-MAD-S 1.6 cooled 6 melts of about 99 atoms (starting temperature 2900 to 3100 K) at 63 to 69 K/ps, with its pressure corrected to DFT's, to 45% of their starting temperature, and then to 300 K in a few ps. VASP, in r²SCAN+rVV10 without spin, then relaxed each glass's atoms and volume at 0 K. Springs kept the hot anions from pairing. So fast a quench leaves more disorder than a real glass has, and the composition may really crystallise or unmix.", "cell": "Number 3 of 6. One cell's values scatter about the glass's.", "atoms_in_the_cell": {"Ga": 22, "O": 61, "W": 5, "Zn": 13}, "structure": {"method": "A learned potential's quench, last relaxed in r²SCAN+rVV10 by our DFT code.", "cubic_cell_side_angstrom": 10.858, "positions_angstrom": {"Ga": [[10.56, 3.24, 4.16], [10.57, 4.54, 1.58], [2.52, 4.12, 10.7], [5.01, 6.97, 3.56], [7.7, 7.59, 9.26], [4.18, 4.11, 7.67], [2.48, 7.47, 10.56], [10.28, 8.9, 5.72], [3.23, 9.01, 1.92], [2.31, 7.75, 5.12], [1.69, 0.05, 0.19], [10.44, 1.06, 6.1], [10.59, 8.84, 8.99], [1.83, 6.13, 8.11], [5.91, 1.6, 4.1], [2.95, 2.68, 4.8], [0.17, 7.29, 1.99], [4.89, 4.06, 2.28], [0.69, 9.96, 3.36], [9.92, 10.32, 1.07], [4.51, 10.21, 9.76], [10.42, 5.72, 9.75]], "O": [[3.06, 9.53, 0.08], [10.77, 10.64, 4.89], [0.19, 9.51, 7.34], [10.16, 6.14, 0.71], [2.55, 9.93, 3.33], [0.4, 5.71, 2.91], [9.53, 7.3, 9.19], [4.17, 3.7, 0.59], [5.29, 4.56, 6.12], [1.51, 6.82, 6.45], [9.37, 4.14, 10.08], [9.57, 2.59, 5.53], [7.76, 5.04, 5.38], [8.48, 9.37, 5.02], [5.65, 10.05, 5.17], [8.63, 9.71, 9.23], [6.76, 2.25, 5.64], [8.35, 3.92, 7.69], [7.48, 8.85, 2.4], [3.29, 6.66, 4.05], [1.18, 3.58, 0.99], [3.41, 8.87, 5.99], [6.71, 8.29, 10.61], [0.19, 5.18, 8.06], [0.68, 8.27, 4.41], [2.92, 1.18, 1.0], [2.58, 0.31, 6.94], [4.18, 6.83, 10.52], [2.82, 3.39, 8.98], [4.14, 1.35, 4.4], [4.21, 8.99, 8.47], [3.87, 1.02, 9.1], [0.16, 9.73, 10.55], [0.64, 4.48, 5.18], [7.01, 3.25, 0.26], [7.98, 1.84, 9.22], [3.16, 2.88, 6.64], [7.0, 0.34, 3.38], [3.44, 3.93, 3.5], [6.17, 2.8, 2.74], [9.6, 3.29, 2.55], [1.56, 7.93, 8.98], [1.31, 2.2, 4.02], [9.41, 7.31, 6.18], [1.93, 7.69, 1.46], [6.6, 7.57, 7.7], [0.6, 2.03, 7.3], [6.26, 10.71, 7.91], [7.19, 5.7, 9.71], [8.88, 0.41, 6.94], [1.31, 1.03, 9.5], [5.65, 0.2, 0.04], [5.57, 5.76, 2.3], [4.87, 8.42, 2.35], [6.36, 7.62, 4.63], [6.02, 3.67, 8.29], [10.27, 8.93, 2.29], [3.65, 5.83, 7.93], [8.44, 0.45, 1.0], [0.55, 0.34, 1.82], [1.65, 5.7, 10.12]], "W": [[6.93, 3.86, 6.4], [7.05, 9.42, 4.02], [2.36, 1.63, 8.15], [7.61, 3.95, 9.61], [7.89, 0.28, 8.39]], "Zn": [[5.37, 9.14, 6.87], [1.72, 2.05, 2.15], [7.56, 6.93, 6.04], [3.65, 10.46, 4.93], [7.01, 9.95, 0.81], [10.68, 6.02, 5.88], [10.35, 3.65, 7.12], [5.66, 7.12, 0.86], [4.89, 7.09, 8.74], [7.89, 2.17, 1.81], [2.29, 9.23, 7.58], [4.57, 1.81, 0.21], [2.02, 5.21, 3.8]]}}, "density": {"method": "The volume that VASP's r²SCAN+rVV10 gave after the learned potential's quench.", "known_error": "It was 4% from the measured density (root mean square) in 45 oxide glasses and dense films.", "g_per_cm3": 5.55}, "thermal_conductivity": {"method": "Calculated by the harmonic theory of Allen and Feldman, in r²SCAN+rVV10 without spin, by our plane-wave PAW DFT code. That relaxed the cell's atoms again at its volume, to 0.003 eV/Å, and found its force constants by perturbation theory, at 500 eV and Γ. They were interpolated to 4×4×4 wavevectors, with the long-ranged forces of the Born charges. A mode's diffusivity sums its couplings to the others by the heat flux, and we gave that sum's delta function a Gaussian's standard deviation of 1 meV, which is four spacings of the lower half of the modes. The modes have Bose–Einstein statistics, and the structure is frozen at every temperature. Anharmonicity, the long free paths of sound waves, any electrons' heat and a film's interfaces are left out.", "known_error": "It usually reads low, and it failed its check on films. For about 55 bulk oxide glasses at room temperature, it gave a median 0.8 of the measured value, and 0.65 to 1.1 for eight in ten. About a quarter of those were measured as diffusivities, which we multiplied by our own heat capacities. For 19 oxide and nitride films the median was 0.8 too, but that range was 0.5 to 1.6, and it predicted the changes between one laboratory's films no better than assuming none. In–Zn and In–Ga–Zn oxides read 0.45 to 0.75, and no oxide of Hf or Zr could be checked. Other temperatures are nearly unchecked, and the cold values can be much lower still, as Si₃N₄'s was at 100 K.", "at_300_k_w_per_m_k": 0.741, "along_x_y_and_z_at_300_k_w_per_m_k": [0.695, 0.761, 0.767], "by_temperature_w_per_m_k": {"100 K": 0.432, "150 K": 0.56, "200 K": 0.643, "250 K": 0.7, "300 K": 0.741, "400 K": 0.792, "500 K": 0.821, "600 K": 0.838}}, "dielectric_response": {"method": "Perturbation theory in r²SCAN+rVV10 by our DFT code, on a shifted 2×2×2 mesh, with the ions' part from the harmonic modes at Γ. One soft mode can dominate that part in a cell.", "known_error": "These weren't themselves checked against measurements. In 356 oxide cells both constants were a median 2% above those of a method in VASP, whose static constant erred by about 25% against measured oxides. That one was 1.6 to 1.8 times too high for five of nine films with much La or Zr, and only 0.4 to 0.6 of the four highest measured constants, those of Nb₂O₅, SrTa₂O₆, LaLuO₃ and a bismuth borate.", "electronic_dielectric_constant": 3.72, "static_dielectric_constant": 12.8, "mean_born_charges_e": {"Ga": 2.98, "O": -1.98, "W": 5.29, "Zn": 2.21}}, "run_times": ["r²SCAN+rVV10 relaxation, perturbation theory with a field and Allen–Feldman sums in our DFT code (101 atoms): 615 s on 16 vCPUs (AMD EPYC)."]}